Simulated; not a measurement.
{"formula": "K3Pu(PO4)2", "space_group": "P2_1/m", "property": "effective masses", "method": {"name": "r²SCAN without spin–orbit coupling or phonons, as the bare bands' conductivity masses, averaged over each edge's carriers at 300 K", "program": "The DFT code and BoltzTraP2 26.3.1"}, "notes": ["A carrier's mass is the harmonic mean over directions.", "The distance to the next band is the least at one k-point, among the states within 0.1 eV of the edge.", "A density-of-states mass is that of one band with both spins which would hold as many carriers.", "The moments are held in their order, which a real crystal may have lost at 300 K. Another order, even of nearly the same energy, can halve or double a heavy mass.", "Values are capped at 50 mₑ. A heavier mass is only rough, and the interpolation's noise can make it far too light.", "In reality an actinide's 5f bands are much changed by spin–orbit coupling and by correlation, which are left out, so the figures for any edge that is made of them are only a rough guide.", "Coordinates of k are in the reciprocal axes of the conventional cell.", "The remaining notes are on the crystal's structure and ground state.", "A partly filled 5f shell has several states in r²SCAN, and a calculation can end in one that is up to 0.1 eV per atom above the lowest, with another gap and another ranking of the magnetic orders.", "r²SCAN puts the filled 5f levels of plutonium too high and the empty ones too low, so the real gap may be much wider than r²SCAN's, as it was by 1.5 to 2 eV in our tests of three dioxides.", "With spin–orbit coupling a gap in r²SCAN is usually too narrow, so it needn't be nearer the real one than the gap without.", "r²SCAN can choose the wrong magnetic order, or give one to a crystal that really has none."], "caution": "Some of these results are doubtful; see the notes after them.", "values": {"electron_mass_mₑ": 23, "electron_masses_by_direction_mₑ": {"along b": 14, "along c": 17, "along a": "over 50"}, "electron_density_of_states_mass_mₑ": 13, "effective_density_of_conduction_states_at_300_K_per_cm3": 1.2e+21, "conduction_bottom_at": "near k = (0.47, 0.43, −0.5)", "distance_to_the_next_conduction_band_of_its_spin_eV": 0.0, "distance_to_the_conduction_bottom_of_the_other_spin_eV": 1.6, "hole_mass_mₑ": "over 50", "hole_masses_by_direction_mₑ": {"along b": 22, "along c": "over 50", "along a": "over 50"}, "hole_density_of_states_mass_mₑ": 20, "effective_density_of_valence_states_at_300_K_per_cm3": 2.2e+21, "valence_top_at": "near k = (0.47, 0.43, −0.5)", "distance_to_the_next_valence_band_of_its_spin_eV": 0.0, "distance_to_the_valence_top_of_the_other_spin_eV": 2.87}, "structure": {"cell": {"a": 7.442, "b": 5.632, "c": 9.588, "beta": 90.76}, "sites": [["K", "2e", 0.0098, 0.25, 0.1907], ["K", "2e", 0.3005, 0.25, 0.9158], ["K", "2e", 0.8618, 0.25, 0.5927], ["Pu", "2e", 0.5105, 0.25, 0.2901], ["P", "2e", 0.3048, 0.25, 0.5722], ["P", "2e", 0.7384, 0.25, 0.9132], ["O", "2e", 0.2167, 0.25, 0.4252], ["O", "2e", 0.5098, 0.25, 0.5533], ["O", "2e", 0.6807, 0.25, 0.068], ["O", "2e", 0.9421, 0.25, 0.8998], ["O", "4f", 0.2466, 0.0262, 0.6537], ["O", "4f", 0.3413, 0.526, 0.1585]], "relaxed_in": "r²SCAN", "starting_structure": "a guess, made by putting other elements into another crystal's structure, and relaxing or resizing it with learned potentials"}, "ground_state": {"method": "r²SCAN", "program": "dft", "energy_above_hull_meV_per_atom": 0, "magnetic_order": "ferromagnetic", "kind_of_order_is_decided_in_this_method": false}, "notes_on_the_results": {"notes": ["Electrons, whose edge lies at a point near k = (0.47, 0.43, −0.5): 14.3 mₑ along b, 16.6 along c and 1100 along a, with a harmonic mean of 22.9. Their density-of-states mass, that of one band with both spins which would hold as many carriers as all their valleys do, is 13.5 mₑ. At the edge's own wavevector, the next band of its spin lies 0.02 eV higher. Among the states within 0.1 eV of the edge, that vertical distance falls to zero. The other spin's edge lies about 1.60 eV higher.", "Holes, whose edge lies at a point near k = (0.47, 0.43, −0.5): 22.1 mₑ along b, 3300 along c and 14000 along a, with a harmonic mean of 66. Their density-of-states mass, that of one band with both spins which would hold as many carriers as all their valleys do, is 20.0 mₑ. Two bands of one spin meet at the edge, to within 5 meV. The other spin's edge lies about 2.87 eV lower.", "The gap of these bands, 0.94 eV, is well under HSE06's, 3.64, so their edges may be other states than the real ones, or have other shapes.", "The remaining notes are on the crystal's structure and ground state.", "The ground state's moments on plutonium are the spins alone, without the orbital moments that spin–orbit coupling brings. The real moments on plutonium, and their order, may be quite different, or they may vanish.", "The magnetic order is undecided, since the lowest states are too close to rank with confidence."], "on_the_method": {"known_error": "We have no test on magnets or on bands as narrow as its electrons' and holes', whose masses depend strongly on the functional, and whose real carriers often hop as small polarons."}}, "run_times": {"this_property": ["r²SCAN single point with band energies, 5 runs (28 atoms, 96 k-points, spin-polarised): from 41 s (bands at 39 k-points) to 5.7 min (bands at 320 k-points) on 16 vCPUs, summing to 16 min.", "BoltzTraP2, band interpolation and Boltzmann transport (28 atoms, 8 bands, 161 irreducible k-points): 5 s on 4 vCPUs (AMD EPYC).", "Together these used 4.2 vCPU-hours."]}}